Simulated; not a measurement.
{"formula": "ZrNbRu2Si2", "space_group": "Pm", "property": "orbital make-up of the electronic states", "method": {"name": "r²SCAN, with Löwdin's projections of the states", "program": "our DFT code", "known_error": "In our tests on 61 crystals, our DFT code and VASP agreed within 0.05 eV on a centre and 1 point on a share nine times in ten, but another choice of orbitals often changes a share by 10 to 60% of itself, and typically moves a centre by 0.1 eV, or by 0.3 for an early metal's d and 0.7 for a metal's p."}, "notes": ["Our DFT code projects the states on free atoms' orbitals, made orthogonal by Löwdin's method, and our own script averages over energy, so counts and shares are approximate.", "A shell's centre is the mean energy of the middle 80% of its filled states, over all its element's atoms, and its marks are the means around their 10% and 90% points. Its count includes its share of the bonds, so a formally empty shell has one too.", "Energies are from the Fermi level, and states are counted down to −12 eV, or −17 for Zr 4d, Nb 4d and Si 3p. A shell may have gaps between its marks, so its centre is a mean and needn't be a level. Weight in a distant band can pull a mark far out, and the centre too.", "Densities of states are of both spins, and are converged to about 5%, except beside narrow peaks and in dips. Those at the Fermi level are averaged over about 0.1 eV, so beside a steep edge they take in its tail.", "The rest of the states lies in shells that aren't named, such as most elements' outer s, or in no orbital, as between the atoms. Most metals' empty p shells aren't projected on, so their neighbours' counts and shares take in part of that weight."], "values": {"filled_shells": {"Zr 4d": {"electrons_per_atom": 3.0, "centre_eV": -2.81, "lower_mark_eV": -6.6, "upper_mark_eV": -0.8}, "Nb 4d": {"electrons_per_atom": 4.2, "centre_eV": -2.82, "lower_mark_eV": -6.3, "upper_mark_eV": -0.6}, "Ru 4d": {"electrons_per_atom": 7.4, "centre_eV": -2.83, "lower_mark_eV": -5.3, "upper_mark_eV": -0.9}, "Si 3p": {"electrons_per_atom": 2.8, "centre_eV": -3.81, "lower_mark_eV": -5.7, "upper_mark_eV": -1.3}}, "states_at_the_fermi_level_per_eV_per_atom": 0.54, "mean_states_per_eV_per_atom_in_ranges_from_the_fermi_level": {"−1.5 to 0 eV": 0.67, "−0.3 to 0 eV": 0.55, "0 to 0.3 eV": 0.63, "0 to 1.5 eV": 0.64}, "shares_at_the_fermi_level_percent": {"Ru 4d": 39, "Nb 4d": 31, "Zr 4d": 14, "Si 3p": 10, "the rest": 6}, "states_at_the_fermi_level_per_eV_per_atom_of_its_element": {"Zr 4d": 0.46, "Nb 4d": 1.01, "Ru 4d": 0.63, "Si 3p": 0.16}}, "structure": {"cell": {"a": 6.554, "b": 3.748, "c": 11.191, "beta": 90.42}, "sites": [["Zr", "1a", 0, 0, 0], ["Zr", "1a", 0.0007, 0, 0.5814], ["Zr", "1a", 0.5022, 0, 0.0829], ["Nb", "1a", 0.1398, 0, 0.2925], ["Nb", "1a", 0.5003, 0, 0.4978], ["Nb", "1a", 0.6328, 0, 0.7874], ["Ru", "1b", 0.3356, 0.5, 0.6672], ["Ru", "1b", 0.3339, 0.5, 0.913], ["Ru", "1b", 0.4706, 0.5, 0.2939], ["Ru", "1b", 0.8368, 0.5, 0.4144], ["Ru", "1b", 0.8359, 0.5, 0.1689], ["Ru", "1b", 0.9651, 0.5, 0.7882], ["Si", "1a", 0.2222, 0, 0.791], ["Si", "1a", 0.7254, 0, 0.2954], ["Si", "1b", 0.2107, 0.5, 0.129], ["Si", "1b", 0.2155, 0.5, 0.456], ["Si", "1b", 0.7028, 0.5, 0.6225], ["Si", "1b", 0.7074, 0.5, 0.952]], "relaxed_in": "r²SCAN", "starting_structure": "a calculated one from the Materials Project"}, "ground_state": {"method": "r²SCAN", "program": "our DFT code", "energy_above_hull_meV_per_atom": 26, "magnetic_order": "none"}, "notes_on_the_results": {"notes": ["Within 1.5 eV of the Fermi level the density of states, per eV and atom and averaged over about 0.1 eV, is highest (1.13) at −1.30 eV. Within 1.5 eV of the Fermi level it is lowest (0.41) at −0.75 eV."]}, "run_times": {"this_property": ["Our DFT code, r²SCAN single point with density of states (18 atoms, 240 k-points, 1,080-point k-mesh for the density of states): 2.5 min on 16 vCPUs (AMD EPYC)."]}}